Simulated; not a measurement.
{"material": "amorphous SiO₂/largely crystalline HfO₂ with an oxide layer of 50% Ce and 50% Dy", "family": "dipole layers between amorphous silica and largely crystalline hafnia", "design": {"dopant": "Ce", "codopant": "Dy", "share": 50}, "added_cations_1e14_per_cm2": {"Ce": 3.63, "Dy": 3.63}, "method": "Learned potentials made this structure. NEP89 quenched the two films, and PET-MAD relaxed them, and then, with every mass set to 25 u, melted the middle of the stack at 5000 K, held it at 3200 K for 4.5 ps, cooled it to 1400 K in 9 ps and then to 100 K, and relaxed it. r²SCAN in our DFT code at 500 eV (PAW, Γ point, dipole correction) then relaxed it for up to 12 steps, towards 0.12 eV/Å. Atoms tagged 0 stayed where the potentials put them, and those tagged 2 moved as one body. The undoped stacks' and crystalline oxides' values were calculated beforehand in our DFT code, with the same PAW files. A threshold shift is the vacuum step of a blank, which is the same stack with a layer of HfO₂, less this stack's. The learned potential is poor for open 4f shells, so it melted Y in place of Dy, and only the DFT relaxation tells the two apart. There Dy is trivalent, with its 4f electrons held in the core, so their levels are left out of the gap.", "check_against_measurements": "This method missed its check: for six elements, differences between mean shifts were 0.32 V off, where 0.25 was allowed and predicting no change gives 0.44. That supports a large change's direction, and not its size. The other quantities are unchecked. No measured shift was compared for Ce. Measured with Dy alone, in other stacks: about −0.25 V from a 1 nm cap, of which an unknown share reached the interface (Van Elshocht et al., Journal of Vacuum Science and Technology B 27, 209, 2009).", "limits": "There is no silicon channel, gate metal or fixed charge, and the layer was put at the interface by hand. The potentials have no explicit long-range electrostatics. PET-MAD's energies favour large dipoles more than r²SCAN's do, so it probably exaggerates differences between layers. The slab's free faces can set its gap. The melt's height is fixed by an assumed volume for each oxide, which the added thickness mostly repeats.", "note": "This is one small glass. Its step scatters from glass to glass by 0.6 to 1.2 V, depending on the layer, so only the mean of many is a prediction. A state's shares are as our DFT code divides it among the atoms, and another division would give other shares.", "caution": "Some of these results are doubtful; see the notes after them.", "zero_of_the_shifts": "The blank only adds HfO₂ to HfO₂, which should shift nothing, yet its vacuum step lies 0.26 ± 0.05 V from that of the stack with no layer, for an unknown cause. So the zero of these shifts is unsure by about that much, and those from the blank were mostly more negative than the measured ones.", "threshold_shift_of_all_cells_V": {"mean": -0.493, "standard_error": 0.064, "cells": 121, "mean_from_the_stack_with_no_layer": -0.224}, "r2SCAN": {"vacuum_step_hafnia_less_silica_eV": -1.754, "slab_gap_eV": 1.522, "highest_filled_state_shares": {"O": 0.94, "Si": 0.03, "Hf": 0.0, "Ce": 0.03, "Dy": 0.0}, "lowest_empty_state_shares": {"O": 0.03, "Si": 0.0, "Hf": 0.0, "Ce": 0.96, "Dy": 0.0}, "threshold_shift_V": 0.253, "largest_force_left_eV_per_angstrom": 0.064, "dopants": {"Ce": {"effective_coordination_number": 4.54, "oxygen_bond_angstrom": 2.199, "share_of_its_oxygens_on_Si": 0.5, "share_of_its_oxygens_on_Hf": 0.28}, "Dy": {"effective_coordination_number": 6.37, "oxygen_bond_angstrom": 2.294, "share_of_its_oxygens_on_Si": 0.24, "share_of_its_oxygens_on_Hf": 0.64}}, "Si_O_Si_bridges": 40, "oxygens_on_one_Si": 16, "O_O_bonds": 0}, "structure_from_the_learned_potentials": {"cell_angstrom": [10.5, 10.5, 29.0], "elements": "O Si O O O O Si O O O Si O O O Si O O Si O Si O Si O O O Si O Si Si O Si Si O O O O Si O O O O O Si O O O O O Si Si Si Si O O O O O O O O Si O O Si Si Si O O Si O Si O O Hf O Hf Hf Hf Hf O Hf O Hf Hf O O Hf O Hf O Hf O Hf O O Hf O O O Hf O Hf O O O O O O O O O O Hf O O O O O O O O O O O Hf Hf Hf O Hf O O Hf O O O O Hf O Hf O Hf O O O Ce O O O O Dy O O O O O Ce Ce Dy O Ce O Dy O O Dy O", "tags": "0101000010011010010001010111010000100011110111101101010110111110100100111122112212211212121122221111122122211221212221111222122111121211122221211111111111111111111111", "positions_angstrom": [[2.121, 7.28, 5.186], [7.122, 8.223, 9.687], [10.264, 1.556, 7.921], [3.57, 2.862, 11.624], [2.691, 8.242, 7.676], [8.355, 8.876, 6.741], [4.831, 10.38, 6.07], [0.05, 10.174, 5.96], [2.003, 0.755, 11.97], [6.27, 8.581, 8.309], [0.687, 0.964, 6.698], [8.704, 7.94, 9.407], [1.652, 2.405, 9.666], [10.127, 7.461, 5.557], [9.988, 8.188, 10.379], [0.096, 8.623, 7.973], [5.405, 4.219, 6.336], [5.15, 6.233, 10.061], [1.073, 3.748, 7.526], [0.381, 2.865, 8.68], [3.674, 9.359, 5.492], [9.837, 3.428, 11.34], [3.021, 3.514, 5.663], [6.928, 9.409, 10.778], [0.8, 4.905, 5.202], [6.947, 7.138, 14.556], [4.882, 10.147, 12.841], [6.15, 3.063, 16.835], [0.868, 6.426, 5.77], [4.955, 4.952, 11.022], [1.425, 3.586, 5.951], [3.498, 0.993, 8.293], [4.831, 1.484, 5.596], [4.603, 10.494, 7.662], [7.279, 1.059, 13.471], [6.742, 6.724, 6.579], [9.913, 8.779, 6.511], [4.023, 2.496, 7.895], [3.526, 0.549, 9.846], [4.182, 4.565, 13.487], [9.732, 9.969, 13.949], [8.706, 2.36, 11.859], [6.857, 8.356, 6.823], [2.624, 6.401, 14.504], [9.47, 7.494, 11.812], [9.826, 3.508, 9.708], [6.642, 6.82, 10.327], [1.055, 6.288, 7.389], [4.086, 5.605, 14.682], [4.762, 3.849, 12.159], [1.317, 7.613, 8.279], [9.233, 6.172, 12.72], [0.813, 2.128, 5.548], [9.306, 4.862, 11.816], [2.126, 0.716, 7.44], [6.254, 3.274, 12.588], [10.49, 6.136, 13.735], [6.137, 9.443, 5.827], [0.81, 3.047, 11.945], [0.942, 7.511, 9.893], [2.11, 2.204, 11.241], [0.894, 4.518, 15.576], [9.997, 9.72, 10.876], [5.452, 5.758, 6.949], [7.65, 2.598, 13.139], [3.242, 7.932, 6.158], [4.287, 6.706, 6.343], [4.138, 7.465, 10.422], [4.372, 2.923, 6.352], [5.309, 5.519, 8.556], [1.049, 6.023, 14.934], [7.785, 6.26, 13.446], [4.18, 9.76, 20.139], [9.523, 3.271, 16.183], [2.491, 3.403, 21.793], [4.242, 4.818, 22.279], [4.134, 5.747, 18.448], [9.463, 3.203, 19.614], [4.241, 10.065, 22.292], [5.996, 5.93, 21.998], [5.948, 8.239, 19.713], [9.49, 3.4, 21.797], [0.741, 4.815, 22.279], [2.462, 8.422, 19.754], [2.524, 9.319, 14.084], [2.491, 0.678, 21.996], [9.494, 8.404, 19.724], [4.24, 8.691, 23.764], [2.48, 3.117, 16.149], [7.737, 3.442, 23.751], [4.278, 0.36, 18.349], [5.746, 6.865, 18.07], [9.492, 2.149, 23.38], [2.49, 8.652, 21.808], [4.238, 3.446, 23.749], [0.742, 10.063, 22.292], [9.214, 1.945, 17.845], [0.783, 7.233, 19.964], [0.751, 2.112, 19.661], [0.754, 5.912, 18.455], [5.542, 2.416, 15.539], [7.743, 4.815, 22.282], [0.741, 6.25, 23.809], [7.714, 10.424, 16.323], [4.242, 1.006, 23.809], [5.988, 3.405, 21.795], [5.989, 8.653, 21.809], [0.638, 4.616, 20.119], [7.71, 4.484, 19.949], [0.742, 1.005, 23.81], [0.744, 3.444, 23.749], [4.283, 1.944, 19.818], [2.492, 7.396, 23.388], [4.239, 4.527, 20.13], [7.747, 6.249, 23.812], [9.491, 0.672, 22.001], [5.993, 0.678, 21.998], [0.694, 7.15, 16.022], [7.714, 7.298, 19.796], [9.609, 7.093, 18.096], [6.031, 9.757, 18.394], [9.493, 5.928, 21.994], [9.49, 8.649, 21.807], [4.241, 6.251, 23.808], [6.023, 3.075, 19.759], [7.74, 10.063, 22.294], [5.992, 2.153, 23.379], [7.862, 9.805, 20.174], [2.522, 3.082, 19.673], [6.131, 1.781, 17.939], [5.488, 4.109, 17.972], [2.492, 2.154, 23.378], [4.154, 7.189, 19.974], [2.49, 5.93, 21.993], [0.735, 9.761, 20.134], [2.531, 7.026, 18.022], [7.754, 0.439, 18.435], [7.742, 1.004, 23.814], [9.493, 7.396, 23.388], [0.742, 8.691, 23.764], [5.993, 7.398, 23.39], [2.362, 4.437, 18.177], [7.737, 8.69, 23.765], [7.749, 1.957, 19.914], [9.202, 8.946, 15.92], [8.59, 3.179, 14.35], [2.801, 1.878, 17.777], [9.428, 9.728, 18.13], [7.57, 3.828, 16.721], [1.276, 0.617, 14.098], [2.549, 9.713, 18.184], [0.81, 9.888, 16.106], [4.3, 10.102, 16.373], [2.838, 2.018, 14.676], [9.797, 4.465, 17.891], [8.363, 9.945, 12.33], [2.638, 8.654, 15.985], [5.804, 0.231, 14.898], [7.11, 8.715, 14.155], [3.746, 9.552, 11.426], [5.356, 6.653, 14.684], [0.74, 0.602, 18.028], [7.769, 6.99, 15.954], [0.616, 2.061, 16.098], [7.739, 5.894, 18.001], [3.857, 4.853, 16.097]]}, "structure_after_r2SCAN": {"cell_angstrom": [10.5, 10.5, 29.0], "elements": "O Si O O O O Si O O O Si O O O Si O O Si O Si O Si O O O Si O Si Si O Si Si O O O O Si O O O O O Si O O O O O Si Si Si Si O O O O O O O O Si O O Si Si Si O O Si O Si O O Hf O Hf Hf Hf Hf O Hf O Hf Hf O O Hf O Hf O Hf O Hf O O Hf O O O Hf O Hf O O O O O O O O O O Hf O O O O O O O O O O O Hf Hf Hf O Hf O O Hf O O O O Hf O Hf O Hf O O O Ce O O O O Dy O O O O O Ce Ce Dy O Ce O Dy O O Dy O", "tags": "0101000010011010010001010111010000100011110111101101010110111110100100111122112212211212121122221111122122211221212221111222122111121211122221211111111111111111111111", "positions_angstrom": [[2.121, 7.28, 5.186], [7.094, 8.192, 9.667], [10.264, 1.556, 7.921], [3.417, 2.92, 11.626], [2.691, 8.242, 7.676], [8.355, 8.876, 6.741], [4.831, 10.38, 6.07], [0.05, 10.174, 5.96], [1.795, 0.857, 11.919], [6.27, 8.581, 8.309], [0.687, 0.964, 6.698], [8.657, 7.827, 9.369], [1.616, 2.463, 9.677], [10.127, 7.461, 5.557], [9.937, 8.158, 10.32], [0.096, 8.623, 7.973], [5.405, 4.219, 6.336], [5.038, 6.286, 10.014], [1.073, 3.748, 7.526], [0.381, 2.865, 8.68], [3.674, 9.359, 5.492], [9.656, 3.482, 11.225], [3.021, 3.514, 5.663], [6.959, 9.446, 10.678], [0.8, 4.905, 5.202], [6.744, 7.2, 14.389], [4.71, 10.062, 12.721], [5.878, 3.027, 16.639], [0.868, 6.426, 5.77], [4.749, 5.029, 10.975], [1.425, 3.586, 5.951], [3.498, 0.993, 8.293], [4.831, 1.484, 5.596], [4.603, 10.494, 7.662], [7.078, 1.096, 13.296], [6.742, 6.724, 6.579], [9.913, 8.779, 6.511], [4.023, 2.496, 7.895], [3.46, 0.529, 9.835], [4.072, 4.616, 13.446], [9.542, 10.129, 13.843], [8.565, 2.365, 11.741], [6.857, 8.356, 6.823], [2.39, 6.446, 14.329], [9.383, 7.529, 11.779], [9.746, 3.515, 9.61], [6.516, 6.87, 10.383], [1.055, 6.288, 7.389], [3.879, 5.706, 14.565], [4.613, 3.915, 12.097], [1.317, 7.613, 8.279], [9.014, 6.155, 12.555], [0.813, 2.128, 5.548], [8.979, 4.891, 11.585], [2.126, 0.716, 7.44], [6.112, 3.343, 12.444], [10.295, 5.874, 13.501], [6.137, 9.443, 5.827], [0.621, 3.173, 11.9], [0.911, 7.487, 9.89], [1.947, 2.321, 11.263], [0.668, 4.734, 15.634], [9.98, 9.702, 10.757], [5.452, 5.758, 6.949], [7.469, 2.627, 12.994], [3.242, 7.932, 6.158], [4.287, 6.706, 6.343], [4.0, 7.501, 10.305], [4.372, 2.923, 6.352], [5.309, 5.519, 8.556], [0.794, 6.095, 14.724], [7.586, 6.289, 13.311], [3.91, 9.709, 19.929], [9.252, 3.286, 16.058], [2.204, 3.352, 21.582], [3.954, 4.767, 22.068], [3.856, 5.718, 18.218], [9.177, 3.153, 19.438], [3.954, 10.014, 22.081], [5.708, 5.879, 21.787], [5.67, 8.198, 19.498], [9.203, 3.349, 21.586], [0.454, 4.764, 22.068], [2.184, 8.376, 19.536], [2.278, 9.408, 13.855], [2.204, 0.627, 21.785], [9.234, 8.363, 19.504], [3.953, 8.64, 23.553], [2.205, 3.208, 16.047], [7.45, 3.391, 23.54], [4.017, 0.329, 18.145], [5.484, 6.82, 17.873], [9.205, 2.098, 23.17], [2.203, 8.601, 21.598], [3.95, 3.395, 23.538], [0.455, 10.012, 22.081], [8.957, 1.909, 17.647], [0.511, 7.194, 19.802], [0.488, 2.106, 19.474], [0.484, 5.835, 18.323], [5.313, 2.401, 15.318], [7.456, 4.764, 22.071], [0.454, 6.199, 23.598], [7.46, 10.452, 16.127], [3.954, 0.956, 23.598], [5.701, 3.354, 21.584], [5.702, 8.602, 21.598], [0.33, 4.582, 19.948], [7.413, 4.447, 19.751], [0.455, 0.954, 23.599], [0.457, 3.393, 23.538], [4.036, 1.881, 19.639], [2.204, 7.346, 23.177], [3.967, 4.482, 19.923], [7.46, 6.198, 23.601], [9.204, 0.621, 21.79], [5.706, 0.627, 21.787], [0.344, 7.417, 15.514], [7.459, 7.265, 19.561], [9.406, 7.058, 17.86], [5.761, 9.711, 18.175], [9.205, 5.877, 21.783], [9.202, 8.598, 21.596], [3.954, 6.2, 23.597], [5.758, 3.044, 19.557], [7.453, 10.012, 22.083], [5.704, 2.102, 23.168], [7.586, 9.755, 19.956], [2.3, 3.016, 19.5], [5.87, 1.743, 17.731], [5.162, 4.036, 17.765], [2.205, 2.103, 23.167], [3.859, 7.152, 19.743], [2.203, 5.879, 21.782], [0.459, 9.736, 19.9], [2.197, 6.983, 17.781], [7.485, 0.4, 18.227], [7.454, 0.953, 23.603], [9.206, 7.345, 23.177], [0.454, 8.64, 23.553], [5.706, 7.348, 23.179], [2.095, 4.393, 18.034], [7.449, 8.639, 23.554], [7.474, 1.909, 19.713], [8.988, 8.985, 15.705], [8.392, 3.22, 14.202], [2.551, 1.863, 17.597], [9.168, 9.695, 17.908], [7.29, 3.814, 16.567], [1.066, 0.749, 14.014], [2.3, 9.679, 17.972], [0.619, 9.993, 15.928], [4.035, 10.144, 16.151], [2.587, 2.221, 14.51], [9.487, 4.44, 17.761], [8.302, 10.081, 12.144], [2.371, 8.714, 15.767], [5.614, 0.218, 14.692], [6.988, 8.762, 13.989], [3.414, 9.534, 11.4], [5.127, 6.789, 14.519], [0.486, 0.58, 17.883], [7.532, 7.033, 15.802], [0.393, 2.163, 15.941], [7.498, 5.884, 17.804], [3.623, 5.008, 16.001]]}, "notes_on_the_results": {"known_limit": "Where our DFT code holds a lanthanide's 4f shell in the core, it uses pslibrary's PAW files with an added f projector. That projector was set by agreement with VASP, so a repeat in VASP isn't wholly independent. "}, "run_times": ["melt and quench of 2 cells with the learned potential PET-MAD, 64 runs (166 atoms): 2,069 to 6,482 s each on 4 vCPUs (AMD EPYC, Intel Xeon).", "r²SCAN relaxation in our DFT code, 128 runs (166 atoms): 449 to 12,205 s each on 16 vCPUs (AMD EPYC, Intel Xeon).", "HSE06 single point in our DFT code, 3 runs (166 atoms): 586 to 864 s each on 16 vCPUs (AMD EPYC, Intel Xeon)."]}